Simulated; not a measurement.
{"formula": "PrTaO4", "space_group": "P2_1/c", "property": "Bader charges", "method": {"name": "r²SCAN, with Bader's analysis of the density", "program": "our DFT code", "known_error": "In our tests on ten compounds of lanthanides with 4f in the core, our DFT code's charge on the lanthanide was 0.03 to 0.08 e higher than VASP's, and no other element's differed by more."}, "notes": ["Sites are numbered by element in the order of the structure's list, and are given only where an element's atoms differ by 0.05 e or more.", "A Bader charge is not an oxidation state: in a salt it's usually smaller, and in an alloy it also counts how the atoms share the space.", "Our own script averages the atoms' charges, and gives any maximum of the density on a bond between two like atoms of a non-metal or metalloid to those atoms.", "The values leave out spin–orbit coupling.", "The remaining notes are on the crystal's structure and ground state.", "A real form can lie above another if it is made at high pressure or temperature. DFT can also misrank two forms, as r²SCAN puts rutile above anatase, and hcp Co above bcc.", "Pr is calculated as trivalent, with its 4f electrons held in the core, so their moment and levels are left out. Its PAW file is pslibrary's, regenerated with an added f projector that was set by agreement with VASP.", "Pr's filled 4f level can really lie above the anions' bands, and narrow the gap greatly.", "The gap in r²SCAN is usually too narrow, unless a real 4f level lies inside it.", "The ground state's values with spin–orbit coupling are our DFT code's without it, plus the changes that VASP finds in r²SCAN, since our DFT code can't add it with our PAW files that hold 4f electrons in the core."], "caution": "The crystal's structure or ground state is in some doubt; see the notes after the results.", "values": {"mean_charges_e": {"Pr": 2.28, "Ta": 3.03, "O": -1.33}, "charges_of_unlike_sites_e": {"O1": -1.37, "O2": -1.32, "O3": -1.31, "O4": -1.31}, "mean_basin_volumes_Å3": {"Pr": 16.9, "Ta": 9.1, "O": 13.7}}, "structure": {"cell": {"a": 7.638, "b": 5.536, "c": 7.766, "beta": 100.51}, "sites": [["Pr", "4e", 0.1544, 0.2236, 0.4008], ["Ta", "4e", 0.334, 0.7324, 0.195], ["O", "4e", 0.1176, 0.5161, 0.17], ["O", "4e", 0.1684, 0.5107, 0.6321], ["O", "4e", 0.3336, 0.6562, 0.9457], ["O", "4e", 0.443, 0.0896, 0.7946]], "relaxed_in": "r²SCAN", "starting_structure": "a calculated one from the Materials Project"}, "ground_state": {"method": "r²SCAN", "program": "our DFT code", "energy_above_hull_meV_per_atom": 14, "magnetic_order_without_4f_moments": "none"}, "notes_on_the_results": {"notes": ["The remaining notes are on the crystal's structure and ground state.", "The crystal lies 14 meV per atom above another structure of this formula, one built by analogy with a form of NdTaO₄, in space group P2/c."]}, "run_times": {"this_property": ["Our DFT code, r²SCAN single point with Bader charges (24 atoms, 120 k-points): 24 s on 16 vCPUs (AMD EPYC)."]}}